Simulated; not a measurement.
{"formula": "Sr2Au9Bi", "space_group": "R-3m", "property": "band gap", "method": {"name": "HSE06, without phonons or spin–orbit coupling, but for the values that name the coupling", "program": "dft", "known_error": "In our tests HSE06 closed several narrow gaps, of up to 0.3 eV, and an optical one of 0.75 eV. A zero can also be false where the real crystal has a lower symmetry."}, "values": {"band_gap_eV": 0.0, "band_gap_with_spin_orbit_eV": 0.0}, "structure": {"cell": {"a": 5.733, "c": 27.411}, "sites": [["Sr", "6c", 0, 0, 0.365], ["Au", "3a", 0, 0, 0], ["Au", "6c", 0, 0, 0.1671], ["Au", "18h", 0.1644, 0.8356, 0.7494], ["Bi", "3b", 0, 0, 0.5]], "relaxed_in": "r²SCAN", "starting_structure": "a calculated one from the Alexandria database"}, "ground_state": {"method": "r²SCAN", "program": "dft", "energy_above_hull_meV_per_atom": 93, "band_gap_eV": 0.0, "band_gap_with_spin_orbit_eV": 0.0, "magnetic_order": "none"}, "notes_on_the_results": {"notes": ["When HSE06 is made self-consistent with spin–orbit coupling, there is still no gap."]}, "run_times": {"this_property": ["HSE06 single point with band energies (12 atoms, 64 k-points, bands at 8 k-points): 68 s on 16 vCPUs (Intel Xeon).", "r²SCAN+SOC single point with band energies (12 atoms, 108 k-points, with a search for the band edges over many further k-points): 61 s on 16 vCPUs (Intel Xeon).", "HSE06+SOC single point with band energies (12 atoms, 64 k-points, bands at 4 k-points): 5.5 min on 32 vCPUs (Intel Xeon).", "Together these used 3.5 vCPU-hours."]}}